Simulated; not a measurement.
{"formula": "Li2HfCl6", "space_group": "P-31c", "property": "refractive index and optical absorption", "method": {"name": "r²SCAN+rVV10 by independent particles, moved to HSE06's gap, without excitons, local fields, phonons or spin–orbit coupling", "program": "dft", "known_error": "In our tests on 54 crystals with direct gaps over 1.2 eV, it missed the refractive index measured below the gap by 3% on average, while Abbe numbers were about a quarter too high, and absorption near the edge was often only half the measured."}, "notes": ["Local fields would lower the index and the absorption most for light polarised perpendicular to its layers. In our tests on four layered semiconductors, that index less the one within the layers was 0.2 to 0.6 too high, so a large birefringence may be half the real one, and a small one many times too small or of the wrong sign.", "The onsets rest on HSE06's gap, which is too narrow in such halides, and leave out excitons, which lower a real edge and so take back part of that error. In our tests on five, that gap lay from 1.5 eV under the measured edge of absorption to 0.3 above it.", "The remaining notes are on the crystal's structure and ground state.", "The gap of a halide in r²SCAN+rVV10 is typically 25 to 35% too narrow, by our tests."], "caution": "Some of these results are doubtful; see the notes after them.", "values": {"refractive_index_at_long_wavelengths": 1.82, "electronic_permittivity": 3.3, "refractive_index_at_589_nm": 1.85, "refractive_index_at_589_nm_by_polarisation": {"across c": 1.86, "along c": 1.83}, "birefringence_at_long_wavelengths": 0.023, "birefringence_at_589_nm": 0.025, "abbe_number": 34, "onset_of_direct_absorption_at_1_per_μm_eV": 5.58, "onset_above_band_gap_eV": 0.15, "onset_of_direct_absorption_at_10_per_μm_eV": 5.73, "direct_absorption_at_589_nm_per_μm": 0, "efficiency_of_an_ideal_solar_cell_0.5_μm_thick_by_direct_absorption_percent": 0.0}, "structure": {"cell": {"a": 6.286, "c": 11.657}, "sites": [["Li", "2a", 0, 0, 0.25], ["Li", "2c", "1/3", "2/3", 0.25], ["Hf", "2d", "2/3", "1/3", 0.25], ["Cl", "12i", 0.0117, 0.3446, 0.6308]], "relaxed_in": "r²SCAN+rVV10", "starting_structure": "a guess, made by putting other elements into another crystal's structure, and relaxing or resizing it with learned potentials"}, "ground_state": {"method": "r²SCAN+rVV10", "program": "dft", "energy_above_hull_meV_per_atom": 0, "magnetic_order": "none"}, "notes_on_the_results": {"notes": ["Every transition is moved up by 0.94 eV, which makes the least direct gap 5.58 eV, as in HSE06. The band gap in HSE06 is 5.43 eV, and without phonons nothing is absorbed between the two.", "The transition across r²SCAN+rVV10's least direct gap, at Γ, is weak: its Kane energy 2|p|²/m is 0.74 eV, as a mean over polarisations (0.00 across c and 2.2 along c). The first transition at that point whose mean Kane energy is 1 eV or more lies 0.33 eV higher.", "The polarisations' onsets lie close together: their spread, from where one reaches 1 per μm to where all do, is 0.05 eV.", "Up to 13 eV, the mean ε₂, smoothed by 0.1 eV, has peaks of 4.7 at 6.4 eV, 3.9 at 8.8 eV and 4.6 at 10.3 eV.", "Spin–orbit coupling, which is left out, narrows the least direct gap by 0.07 eV, and may move the onsets by as much.", "The remaining notes are on the crystal's structure and ground state.", "Learned potentials relaxed some other structures of this formula and put them higher, and DFT didn't calculate them, so one may still be lower."]}, "run_times": {"this_property": ["HSE06 single point with band energies (18 atoms, 18 k-points, bands at 3 k-points): 42 s on 16 vCPUs (Intel Xeon).", "r²SCAN+rVV10 single point with independent-particle optics (18 atoms, 48 k-points, 159 bands, k·p interpolation between the k-points): 2.1 min on 4 vCPUs (Intel Xeon).", "r²SCAN+rVV10 single point with independent-particle optics (18 atoms, 48 k-points, 1 k-point for the optics, 54 empty bands): 47 s on 4 vCPUs (Intel Xeon).", "Together these used 23 vCPU-minutes."]}}